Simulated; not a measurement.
{"property": "capture of carriers at a defect's level", "host": "Hf₀.₅Zr₀.₅O₂ in hafnia's polar orthorhombic form, with Hf and Zr in alternate (001) planes", "formula": "HfZrO4", "space_group": "Pc", "defect": "a vacancy of Zr", "symbol": "v_Zr", "level": "(-3/-4)", "series": ["Capture at the levels of v_Zr in Hf₀.₅Zr₀.₅O₂ in hafnia's polar orthorhombic form, with Hf and Zr in alternate (001) planes", "Capture at the (-3/-4) level of v_Zr in Hf₀.₅Zr₀.₅O₂ in hafnia's polar orthorhombic form, with Hf and Zr in alternate (001) planes, alone and with a neighbouring defect", "Capture at the (-3/-4) level of defects on a site of Zr in Hf₀.₅Zr₀.₅O₂ in hafnia's polar orthorhombic form, with Hf and Zr in alternate (001) planes", "Capture at the (-3/-4) level of a vacancy on a cation's site, in several hosts"], "method": "Every value is calculated by DFT, and not measured, in our plane-wave PAW DFT code. Each is under its method's name: the screened hybrid HSE06; DD-r²SCAN, which is r²SCAN with a share of 1/ε∞ = 0.205 of unscreened exact exchange; the middle-range hybrid HISS; or plain r²SCAN, whose gap is too narrow. The cell has 144 sites, on r²SCAN's lattice, with one mean-value k-point and smooth cutoffs centred on 510 eV (HSE06 and HISS) and 540 eV (DD-r²SCAN and r²SCAN). Each charge's start came from a search of many sites, shapes and spins in r²SCAN and HSE06, on an earlier build. HSE06 relaxed those starts. To find two states that a downhill path joins, one charge's structure is then given the other charge and relaxed. Each method relaxed both states at those spins, and followed each along the line through the minima, with closed shells kept unpolarised. Lower electronic states were searched for at both minima's structures, and not at the other points. The points take a looser SCF tolerance than the default, which moved a test's energy by under 0.2 meV. Where the carrier leaves its orbital on the defect, the difference of the two curves is extended as a straight line. Levels have Kumagai and Oba's correction (Phys. Rev. B 89, 195205), and count from that method's own band edges. The ions beyond the cell are added, as a second vibration that a point charge displaces, to the relaxation energies, Huang–Rhys factors, light, barriers and cross-sections. Cross-sections follow Alkauskas, Yan and Van de Walle (Phys. Rev. B 90, 075202), on each method's anharmonic curves. All take HSE06's electron–phonon coupling with the bands within 26 meV of the edge, uncorrected for the cell's charge, and a point charge's Sommerfeld factor at HSE06's harmonic mean mass. That analysis is by our own code. There is no spin–orbit coupling, dispersion term, vibrational entropy or narrowing of the gap by vibrations.", "lab_check": {"result": "This kind missed most of the marks that were set before it was compared with measurements. Only its levels passed. The figures are HSE06's, mostly for Si, Ge and GaN, and no gate oxide or silicon nitride was checked.", "levels": "Passed in HSE06 and DD-r²SCAN, and missed in the other two. 55 of 57 were found, and missed by 0.13 eV on average (10% of the gap), and by up to 0.67. DD-r²SCAN's missed by 0.13, HISS's by 0.18 and r²SCAN's by 0.28. Differences within a host missed by 0.14 eV, which is 90% of their mean size, though those over 0.2 eV had the right sign in 93% of pairs. The only three in oxides (Ga₂O₃ and ZnO) were all about 0.4 eV too shallow (34 to 71% of their depth). HSE06's gaps of GaN and AlN are 8% too narrow, and the other hybrids' 5 to 16% too wide. Oxides' gaps may be further off.", "relaxation_energies": "Missed. 20 were too large by 0.17 eV on average (53% of the measured mean), as an offset and not a factor, and the other hybrids' were larger still. In GaN about 0.07 eV of that comes from how the measured ones are defined. Changes within a host were good to 28%, and those over 0.1 eV had the right sign in 96% of pairs. Ten phonon energies were 37% too low, largely as they leave out the ions beyond the cell.", "light": "Missed. All 16 energies were too low, by 0.45 eV on average (17%; DD-r²SCAN's missed by 12% and HISS's by 11%) and by up to 1.3 in ZnO, though changes over 0.2 eV within a host all had the right sign. Ten widths in GaN were within 11% on average, but their order was unreliable.", "cross_sections": "Missed badly. 30 of 44 got a value. The 16 that release under three times their relaxation energy were off by a median factor of 10, and by up to 10⁵. The other 14 were off by a median factor of about 6,000, and by up to 10¹⁰ or more, nearly all too low, as were all 7 at attractive centres.", "barriers": "Missed. The cross-sections' own had a value for only 11, which missed by 0.02 eV on average, or as much as their size. Of the 16 classical barriers on the curves, 8 were under 0.1 eV, and the rest were 0.12 to 2.3 eV. So a high barrier or a small cross-section here doesn't show that the real capture is slow."}, "known_error": "A random sample, of 69 levels of 25 defects, was repeated in HSE06 in a cell about twice as large, at one k-point. In gaps over 2 eV the levels moved by 0.3% of the gap on average, the relaxation energies by 1.5% of their mean and the barriers by 5% of theirs. In narrower gaps those were 1.3%, 7% and 27%, the last mostly in a few cases. Cross-sections typically moved under twofold, but at worst by over 10⁵ (in Ge). By the later, fuller set of those repeats, about one in nine distances between the minima, and one in seven Huang–Rhys factors, moved by 10% or more. Searching 26 crossings in all coordinates changed their barriers by about 20% of their mean, and lowered 5 by over 0.1 eV. In a small cell, VASP's HSE06 repeated 172 sums of the two relaxation energies to 0.3% of their mean in the wider gaps, and to 0.5% in the narrower. In one more it ended in another electronic state, and was 55% higher. A barrier that rests on an extended curve is rough. Searching 61 defects again, with three times the random moves, found a lower state at 7 of their 183 stable charges (4%).", "definitions": "Q is the mass-weighted distance along the straight line from the higher charge's minimum (x = 0) to the lower's (x = 1). A charge's relaxation energy is its energy at the other's structure above its own minimum. Its phonon energy is from the cell's curvature along Q about that minimum, and its Huang–Rhys factor counts the phonons in its relaxation. A barrier on the curves is the least classical energy at which the two states meet, with the carrier at its band's edge. Tunnelling or a crossing off the line can make a real activation energy far lower, and a repulsive centre's field adds to it. Marcus's is (released − λ)²/4λ, for the mean relaxation energy λ, where the two are within twofold. A capture is inverted if it releases more than the final charge's relaxation energy. Light's energies are vertical ones, between the level and that band's edge. They're given where they lie in the gap and both charges keep the carrier on the defect, and don't show that it glows. A width is at half height, for a Gaussian. It takes one vibration along the line for all those in the cell, and so is narrower than they would give wherever soft and stiff ones both take part. A cross-section is for direct capture by many phonons alone, into one final structure, and is the coefficient over √(3kT/m), with the density-of-states mass. It leaves out capture through excited or hydrogen-like states, other vibrations, Auger capture and light, so a real one can be far larger. The carrier is taken to be in its band, though many oxides trap holes by themselves. A host's atom between the sites, with an empty site beside it, has sometimes just swung aside by about 1 Å, with its bonds whole. A small v is a vacancy.", "notes_with_values_in_HSE06_unless_they_name_another_method": ["In this host HSE06 traps a hole with no defect, about 0.35 eV from its band's edge. So a defect binds one only by as much as its level is deeper than that.", "Some of these results are doubtful; see the notes after them."], "band_gap_eV": {"HSE06": 5.62, "DD-r²SCAN": 6.33, "HISS": 6.49, "r²SCAN": 4.47}, "level_above_valence_band_eV": {"HSE06": 1.82, "DD-r²SCAN": 2.26, "HISS": 2.45, "r²SCAN": 1.08}, "distance_between_the_minima_u½Å": {"HSE06": 3.35, "DD-r²SCAN": 3.33, "HISS": 3.34, "r²SCAN": 3.16}, "longest_move_of_an_atom_Å": {"HSE06": 0.27, "DD-r²SCAN": 0.26, "HISS": 0.27, "r²SCAN": 0.25}, "part_of_each_relaxation_energy_from_ions_beyond_the_cell_eV": 0.29, "states": [{"charge": -3, "net_spin_μB": 1, "structure_in_HSE06": "A 7-fold site of Zr is empty.", "relaxation_energy_eV": {"HSE06": 1.37, "DD-r²SCAN": 1.55, "HISS": 1.71, "r²SCAN": 0.82}, "phonon_energy_meV": {"HSE06": 31, "DD-r²SCAN": 32, "HISS": 33, "r²SCAN": 30}, "Huang_Rhys_factor": {"HSE06": 38.0, "DD-r²SCAN": 43.0, "HISS": 47.0, "r²SCAN": 22.0}}, {"charge": -4, "net_spin_μB": 0, "structure_in_HSE06": "A 7-fold site of Zr is empty.", "relaxation_energy_eV": {"HSE06": 1.71, "DD-r²SCAN": 1.73, "HISS": 1.79, "r²SCAN": 1.54}, "phonon_energy_meV": {"HSE06": 33, "DD-r²SCAN": 34, "HISS": 35, "r²SCAN": 33}, "Huang_Rhys_factor": {"HSE06": 46.0, "DD-r²SCAN": 45.0, "HISS": 46.0, "r²SCAN": 41.0}}], "electron_capture": {"reaction": "v_Zr(-3) + e⁻ → v_Zr(-4)", "centre": "repulsive", "energy_released_eV": {"HSE06": 3.8, "DD-r²SCAN": 4.07, "HISS": 4.05, "r²SCAN": 3.38}, "Marcus's_barrier_eV": {"HSE06": 0.83, "DD-r²SCAN": 0.91, "HISS": 0.76, "r²SCAN": 1.03}, "emitted_light_eV": {"HSE06": 2.09, "DD-r²SCAN": 2.35, "HISS": 2.26, "r²SCAN": 1.85}, "its_width_at_0_K_eV": {"HSE06": 0.62, "DD-r²SCAN": 0.61, "HISS": 0.62, "r²SCAN": 0.6}, "absorbed_light_that_frees_the_carrier_eV": {"HSE06": 5.16, "DD-r²SCAN": 5.62, "HISS": 5.76, "r²SCAN": 4.21}, "doubts_on_the_cross_section": "A point charge overstates the repulsion of so heavy or weakly screened a carrier.", "direct_multiphonon_cross_section_at_300_K_cm²": {"HSE06": "under 1e-24", "DD-r²SCAN": "under 1e-24", "HISS": "under 1e-24", "r²SCAN": "under 1e-24"}, "in_HSE06": {"coupling_eV_per_u½Å": 0.0099, "coupling_taken_at": "v_Zr(-3)", "Sommerfeld_factor_at_300_K": 1.6e-05}}, "hole_capture": {"reaction": "v_Zr(-4) + h⁺ → v_Zr(-3)", "centre": "attractive", "energy_released_eV": {"HSE06": 1.82, "DD-r²SCAN": 2.26, "HISS": 2.45, "r²SCAN": 1.08}, "barrier_rests_on_an_extended_curve_in": "HSE06, DD-r²SCAN, HISS and r²SCAN", "barrier_on_the_curves_eV": {"HSE06": 0.02, "r²SCAN": 0.05}, "Marcus's_barrier_eV": {"HSE06": 0.01, "DD-r²SCAN": 0.06, "HISS": 0.07, "r²SCAN": 0.0}, "emitted_light_eV": {"HSE06": 0.45, "DD-r²SCAN": 0.71, "HISS": 0.73, "r²SCAN": 0.26}, "its_width_at_0_K_eV": {"DD-r²SCAN": 0.52}, "absorbed_light_that_frees_the_carrier_eV": {"HSE06": 3.53, "DD-r²SCAN": 3.99, "HISS": 4.24, "r²SCAN": 2.62}, "doubts_on_the_cross_section": "A value over 1.7e-14 cm² passes what s-wave scattering allows at 300 K, so it only shows that the capture is very fast.", "direct_multiphonon_cross_section_at_300_K_cm²": {"HSE06": 9.4e-14, "DD-r²SCAN": 7.1e-15, "HISS": 1.2e-14, "r²SCAN": 6.6e-14}, "its_range_among_the_hybrids_in_decades": 1.1, "in_HSE06": {"coupling_eV_per_u½Å": 0.011, "coupling_taken_at": "v_Zr(-3)", "Sommerfeld_factor_at_300_K": 36.0, "coefficient_at_300_K_cm³_per_s": 7e-07, "cross_section_cm²": {"150 K": 1.7e-13, "450 K": 6.4e-14}, "its_activation_energy_near_300_K_eV": -0.02}}, "agreement_between_methods": {"the_level_lies": {"in the gap's lower half": "HSE06, DD-r²SCAN, HISS and r²SCAN"}, "the_lower_barrier_on_the_curves_is": {"the hole's": "HSE06, DD-r²SCAN, HISS and r²SCAN"}, "the_electron's_capture_is": {"inverted": "HSE06, DD-r²SCAN, HISS and r²SCAN"}, "the_hole's_capture_is": {"inverted": "HSE06, DD-r²SCAN, HISS and r²SCAN"}, "range_of_λ_among_the_hybrids_as_percent_of_its_mean": 13}, "atoms_in_HSE06": {"orbital_that_takes_the_carrier": "By Löwdin's projections at x = 0.5 and one k-point, which can make like atoms differ, it has 67% on O1 (mostly p) and 15% on O8 (mostly p), and 4% on the half of the atoms that is furthest from the defect.", "bonds_and_near_distances_that_change_most_Å_from_-3_to_-4": ["O1–O8 2.20 → 2.49", "O1–O6 3.341 → 3.127", "O10–Hf1 2.217 → 2.409", "Zr1–O1 2.132 → 1.967", "Hf1–O1 2.126 → 1.964", "Zr1–O11 2.085 → 2.221", "O7–O1 3.404 → 3.521", "O5–O1 4.176 → 4.061", "O8–Hf2 2.165 → 2.079", "Zr1–O12 2.273 → 2.351"], "shortest_distances_between_a_vacancy's_neighbours_Å": ["O–O 2.72 → 2.73 (2.54 in the perfect crystal)", "O–O 2.72 → 2.73 (2.56 in the perfect crystal)", "O–O 2.76 → 2.76 (2.56 in the perfect crystal)", "O–O 2.78 → 2.78 (2.53 in the perfect crystal)", "O–O 2.82 → 2.91 (2.73 in the perfect crystal)", "O–O 2.89 → 2.89 (2.66 in the perfect crystal)"], "columns": "atom | place at x = 0, in Å from the defect's middle | move to x = 1, in Å | moments at x = 0 and 1, in μB | Bader charges likewise", "nearest_atoms": ["O1 | 0.83 2.00 -0.67 | 0.13 -0.20 -0.13 | 0.77 0.00 | -0.83 -1.27", "O2 | 1.53 -1.04 1.32 | 0.00 -0.01 0.01 | 0.00 0.00 | -1.32 -1.32", "O3 | -1.84 1.12 -0.89 | -0.02 -0.01 0.01 | 0.01 0.00 | -1.28 -1.29", "O4 | -1.32 -1.47 1.37 | -0.01 0.00 0.00 | 0.00 0.00 | -1.33 -1.33", "O5 | -1.25 -1.55 -1.40 | 0.00 0.00 0.00 | 0.00 0.00 | -1.35 -1.35", "O6 | 1.71 -1.14 -1.40 | 0.02 -0.03 0.00 | 0.00 0.00 | -1.33 -1.32", "O7 | -0.56 0.98 2.26 | 0.00 0.00 0.00 | 0.00 0.00 | -1.31 -1.31", "Hf1 | 0.28 2.69 -2.60 | 0.07 -0.06 0.13 | 0.01 0.00 | 2.76 2.74", "Zr1 | 2.71 2.67 0.07 | -0.15 -0.03 -0.08 | 0.00 0.00 | 2.72 2.70", "O8 | 1.60 3.98 -1.25 | -0.01 0.18 -0.02 | 0.16 0.00 | -1.31 -1.39", "O9 | -1.87 0.93 4.52 | 0.00 0.01 0.01 | 0.00 0.00 | -1.36 -1.36", "O10 | -1.28 3.69 -3.82 | -0.03 0.04 -0.01 | 0.00 0.00 | -1.40 -1.39", "O11 | 4.04 3.71 1.30 | -0.01 -0.01 -0.02 | 0.00 0.00 | -1.39 -1.40", "O12 | 4.26 3.69 -1.25 | -0.02 0.00 -0.03 | 0.00 0.00 | -1.39 -1.40", "Hf2 | 2.98 5.06 -2.53 | -0.01 0.00 -0.02 | 0.01 0.00 | 2.76 2.76"]}, "curves_in_HSE06": {"columns": "x | Q in u½Å | the cell's energy in eV above its own minimum, of v_Zr(-3) | of v_Zr(-4). Brackets mark a point that the curve leaves out, as one charge's electrons are changing their state there or before it, and a dash one that wasn't obtained.", "points": ["-1.39 | -4.66 | 2.596 | 7.179", "-1.02 | -3.42 | 1.398 | 5.329", "-0.67 | -2.24 | 0.601 | 3.758", "-0.33 | -1.10 | 0.144 | 2.449", "0.00 | 0.00 | 0.000 | 1.422", "0.25 | 0.84 | 0.082 | 0.812", "0.50 | 1.68 | 0.322 | 0.366", "0.75 | 2.52 | 0.699 | 0.093", "1.00 | 3.35 | (1.080) | 0.000", "1.31 | 4.39 | (1.231) | 0.144", "1.63 | 5.46 | (1.689) | 0.603", "1.96 | 6.56 | (2.482) | 1.400", "2.30 | 7.72 | (3.670) | 2.595"]}, "host_crystal": {"primitive_cell_Å": ["0.0000 5.0511 0.0000", "-0.0077 0.0000 5.0781", "5.2654 0.0000 -0.0080"], "supercell_matrix": [[-2, 1, -1], [1, -2, -1], [-1, -2, 1]], "nearest_image_Å": 12.5, "means_over_directions_in_r²SCAN": {"optical_permittivity": 4.88, "static_permittivity": 23.6, "mean_longitudinal_optical_phonon_meV": 83}, "masses_of_one_band_and_valley_in_HSE06": {"electron": {"density_of_states": 1.8, "harmonic_mean": 1.8}, "hole": {"density_of_states": 2.5, "harmonic_mean": 1.7}}}, "notes_on_the_results": {"notes_with_values_in_HSE06_unless_they_name_another_method": ["v_Zr(-3) is never the lowest charge (a negative U), by at least 0.16 eV: -2 and -4 are equal at 1.95 eV from the valence band's edge.", "This v_Zr(-4) lies 0.03 eV above the lowest that was found at that charge. The level between the two charges' lowest states is at 1.79 eV from the valence band's edge.", "In HSE06 the carrier changes its orbital on the defect between the minima. The curves keep to one orbital, so barriers beyond that change are less sure."]}, "run_times": ["HSE06 relaxation and search for lower electronic states in our DFT code, 3 runs (143 atoms): 25 to 31 s each on one H200.", "HSE06 in our DFT code: both charges' relaxations, the points of both curves, and the searches for lower electronic states (143 atoms): 227 s on one H200.", "HSE06 relaxation of the perfect supercell, and band edges in the primitive cell, in our DFT code (144 atoms): 24 s on one H200.", "HSE06 electron–phonon couplings with the band edges in our DFT code (143 atoms): 135 s on one H200.", "DD-r²SCAN in our DFT code: both charges' relaxations, the points of both curves, and the searches for lower electronic states (143 atoms): 254 s on one H200.", "DD-r²SCAN relaxation of the perfect supercell, and band edges in the primitive cell, in our DFT code (144 atoms): 24 s on one H200.", "HISS in our DFT code: both charges' relaxations, the points of both curves, and the searches for lower electronic states (143 atoms): 270 s on one H200.", "HISS relaxation of the perfect supercell, and band edges in the primitive cell, in our DFT code (144 atoms): 34 s on one H200.", "r²SCAN in our DFT code: both charges' relaxations, the points of both curves, and the searches for lower electronic states (143 atoms): 542 s on 32 vCPUs (AMD EPYC).", "r²SCAN relaxation of the perfect supercell, and band edges in the primitive cell, in our DFT code (144 atoms): 17 s on 32 vCPUs (AMD EPYC)."]}